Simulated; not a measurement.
{"formula": "Ag2B2SeS3", "space_group": "C2", "property": "vacancy", "of": {"defect": "S vacancy", "site": ["S", "4c", 0.2593, 0.2235, 0.3529], "ends_as": "Ag on S's site beside a vacancy of Ag", "charge": 0}, "method": {"name": "r²SCAN supercell, relaxed in a fixed cell", "program": "dft", "known_error": "In 25 pure metals the vacancy's energy was 0.3 eV from the measured one on average and up to 1.1 eV off, and five vacancies other than O's in compounds with a gap were 0.2 to 1.1 eV too low; no alloy or metallic compound was checked, and of magnetic compounds only two oxides, whose O vacancies were 0.3 and 0.9 eV too high."}, "notes": ["It is in a supercell of 64 atoms that repeats every 10.9 Å.", "In the compound the chemical potential of S is at most its element's, and wherever it is lower, the vacancy costs less by as much.", "Only the neutral defect was calculated, though in a crystal with a gap a charged one may cost less.", "An element's sites are numbered in the order in which the structure lists them.", "The remaining notes are on the crystal's structure and ground state.", "r²SCAN puts Cu's and Ag's filled d levels too high, so such a compound's gap is typically 0.6 to 1.1 eV too narrow, and can close."], "structure": {"cell": {"a": 10.075, "b": 5.472, "c": 5.699, "beta": 121.21}, "sites": [["Ag", "4c", 0.1391, 0, 0.8991], ["B", "4c", 0.1289, 0.463, 0.3893], ["Se", "2a", 0, 0.6348, 0], ["S", "2b", 0, 0.296, 0.5], ["S", "4c", 0.2593, 0.2235, 0.3529]], "relaxed_in": "r²SCAN", "starting_structure": "a guess, made by putting other elements into a known structure and scaling its cell"}, "values": {"formation_energy_with_its_atom_put_in_its_element_eV": 2.38, "the_same_with_no_atom_moved_eV": 4.18, "element_as": "orthorhombic S₈ (space group Fddd)", "change_of_net_moment_muB": 0.0}, "ground_state": {"method": "r²SCAN", "program": "dft", "energy_above_hull_meV_per_atom": 83, "magnetic_order": "none"}, "notes_on_the_results": {"notes": ["Of the sites that DFT relaxed, the cheapest is S2.", "Relaxing moves the nearest atoms: 2 B by 0.17 Å outwards on average. One Ag atom moves into the empty site and leaves its own, so the defect is an antisite beside a vacancy of Ag. The distances that shorten by 0.4 Å or more, to under 3.6 Å, are 1 Ag–Ag from 3.34 to 2.79 Å, 1 Ag–B from 3.48 to 2.23 Å, 1 Ag–B from 3.81 to 2.24 Å, 1 Ag–Se from 3.90 to 3.20 Å, 1 Ag–S from 3.65 to 3.20 Å, 1 Ag–S from 4.61 to 3.20 Å and 3 more, which may include new bonds.", "The crystal's gap in r²SCAN is 2.17 eV, and the vacancy leaves 2.0 empty states in it, about 1.6 eV above the valence band. Its filled levels lie up to about 0.1 eV above the valence band, so any electrons that it frees lie there or lower.", "A learned potential (PET-OMat) gave DFT its first guesses, and found no other low minimum by pushing the atoms around this vacancy. From the undistorted crystal, DFT reached the same energy. Also relaxed: S1 from a pushed guess, 0.09 eV higher (its largest move is Ag's 2.01 Å and its shortest new contact is Ag–B at 2.28 Å); S1 from its first guess, 0.28 eV higher (its largest move is Ag's 1.32 Å and its shortest new contact is Ag–B at 2.36 Å)."]}, "run_times": {"this_property": ["The learned potential PET-OMat, relaxations of a supercell with a vacancy (63 atoms, 2 defect positions): 52 s on 16 vCPUs (Intel Xeon).", "r²SCAN relaxation in a fixed cell, 6 runs (6 k-points): from 37 s (63 atoms, 6 steps) to 2.2 min (63 atoms, 16 steps) on 16 vCPUs (Intel Xeon), summing to 5.7 min.", "r²SCAN single point, 13 runs (63 atoms): from 11 s (6 k-points) to 92 s (16 k-points) on 16 vCPUs, summing to 8.1 min.", "r²SCAN single point, 3 runs: from 8 s (8 atoms, 48 k-points) to 42 s (63 atoms, 6 k-points) on 4 vCPUs (Intel Xeon), summing to 62 s.", "Together these used 4.0 vCPU-hours.", "Its runs, timed or not, include those on the perfect crystal, but not any shared ones behind its element's energy."]}}